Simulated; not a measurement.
{"material": "amorphous SiO₂/largely crystalline HfO₂ with an oxide layer of 75% Sr and 25% Ba", "family": "dipole layers between amorphous silica and largely crystalline hafnia", "design": {"dopant": "Ba", "codopant": "Sr", "share": 75}, "added_cations_1e14_per_cm2": {"Ba": 1.81, "Sr": 5.44}, "method": "Learned potentials made this structure. NEP89 quenched the two films, and PET-MAD relaxed them, and then, with every mass set to 25 u, melted the middle of the stack at 5000 K, held it at 3200 K for 4.5 ps, cooled it to 1400 K in 9 ps and then to 100 K, and relaxed it. r²SCAN at 500 eV (PAW, Γ point, dipole correction) then relaxed it for up to 12 steps, towards 0.12 eV/Å. Atoms tagged 0 stayed where the potentials put them, and those tagged 2 moved as one body. The undoped stacks' and crystalline oxides' values were calculated beforehand in the DFT code, with the same PAW files. A threshold shift is the vacuum step of a blank, which is the same stack with a layer of HfO₂, less this stack's.", "check_against_measurements": "This method missed its check: for six elements, differences between mean shifts were 0.32 V off, where 0.25 was allowed and predicting no change gives 0.44. That supports a large change's direction, and not its size. The other quantities are unchecked. No measured shift was compared for Ba. Measured with Sr alone, in other stacks: the most negative of five caps of unknown dose (Kirsch et al., Applied Physics Letters, 2008), whose shifts were 0.25 to 0.6 V in size (Sivasubramani et al., VLSI Symposium 2007).", "limits": "There is no silicon channel, gate metal or fixed charge, and the layer was put at the interface by hand. The potentials have no explicit long-range electrostatics. PET-MAD's energies favour large dipoles more than r²SCAN's do, so it probably exaggerates differences between layers. The slab's free faces can set its gap. The melt's height is fixed by an assumed volume for each oxide, which the added thickness mostly repeats.", "note": "This is one small glass. Its step scatters from glass to glass by 0.6 to 1.2 V, depending on the layer, so only the mean of many is a prediction. A state's shares are as the DFT code divides it among the atoms, and another division would give other shares.", "zero_of_the_shifts": "The blank only adds HfO₂ to HfO₂, which should shift nothing, yet its vacuum step lies 0.26 ± 0.05 V from that of the stack with no layer, for an unknown cause. So the zero of these shifts is unsure by about that much, and those from the blank were mostly more negative than the measured ones.", "threshold_shift_of_all_cells_V": {"mean": -1.08, "standard_error": 0.088, "cells": 127, "mean_from_the_stack_with_no_layer": -0.823}, "r2SCAN": {"vacuum_step_hafnia_less_silica_eV": -0.154, "slab_gap_eV": 3.71, "highest_filled_state_shares": {"O": 0.94, "Si": 0.01, "Hf": 0.01, "Ba": 0.01, "Sr": 0.03}, "lowest_empty_state_shares": {"O": 0.64, "Si": 0.16, "Hf": 0.01, "Ba": 0.06, "Sr": 0.12}, "threshold_shift_V": -1.215, "largest_force_left_eV_per_angstrom": 0.108, "dopants": {"Ba": {"effective_coordination_number": 4.26, "oxygen_bond_angstrom": 2.616, "share_of_its_oxygens_on_Si": 0.78, "share_of_its_oxygens_on_Hf": 0.22}, "Sr": {"effective_coordination_number": 4.96, "oxygen_bond_angstrom": 2.495, "share_of_its_oxygens_on_Si": 0.61, "share_of_its_oxygens_on_Hf": 0.52}}, "Si_O_Si_bridges": 42, "oxygens_on_one_Si": 12, "O_O_bonds": 0}, "structure_from_the_learned_potentials": {"cell_angstrom": [10.5, 10.5, 29.0], "elements": "O O Si O O O O Si Si O O Si O O O Si O O Si Si Si O O Si O O O Si O O Si Si O O O O O Si Si O O O Si Si O O Si O O Si O O O O O O O O O Si O Si Si O O O O Si Si O O Si Hf O O O Hf Hf O O O Hf O Hf O Hf Hf O O Hf Hf O O O O Hf O O O O Hf Hf O Hf Hf O O O O O O O O O Hf Hf Hf Hf O O O O O Hf O O Hf O O O O Hf O O O Hf Hf O O O Hf O O O Ba O Sr O Sr O O O Sr O O Sr Sr Sr Ba O", "tags": "1000101110101100011011011111001100111011010100010001010111100101000010001122121211112122222221222112121221121122111212221221111111121222112212211111111111111111", "positions_angstrom": [[10.328, 3.141, 9.957], [0.514, 7.755, 7.888], [7.578, 5.099, 5.926], [5.448, 2.96, 7.281], [9.363, 0.9, 11.017], [6.96, 9.418, 5.709], [1.436, 7.546, 11.394], [0.055, 4.533, 10.836], [2.766, 0.45, 9.418], [1.35, 4.02, 5.342], [1.522, 7.022, 13.998], [0.034, 3.964, 6.326], [1.317, 1.066, 9.85], [5.199, 8.976, 9.387], [3.249, 5.728, 5.572], [6.077, 6.374, 8.18], [7.47, 6.648, 5.353], [10.124, 5.81, 9.827], [10.263, 1.52, 9.799], [3.808, 7.034, 6.336], [5.044, 7.707, 10.453], [5.902, 4.426, 12.681], [5.039, 7.69, 5.508], [9.208, 9.189, 13.666], [1.672, 4.886, 11.225], [6.639, 0.588, 10.647], [8.101, 9.743, 12.541], [5.524, 4.495, 14.249], [6.71, 7.757, 7.613], [0.316, 5.029, 7.518], [8.104, 10.393, 11.08], [4.126, 9.822, 12.238], [4.504, 6.445, 7.71], [2.979, 3.756, 7.413], [9.036, 10.233, 14.871], [2.873, 9.106, 13.013], [9.759, 4.53, 12.196], [4.164, 3.02, 8.238], [6.494, 9.966, 9.362], [0.282, 9.28, 13.122], [4.05, 3.232, 5.09], [2.071, 6.26, 9.087], [5.555, 2.891, 5.674], [1.505, 8.177, 12.908], [9.461, 0.794, 8.52], [3.743, 1.508, 8.646], [9.966, 0.881, 6.991], [3.518, 0.048, 10.844], [0.534, 10.145, 6.678], [2.902, 4.169, 5.822], [2.411, 9.718, 8.418], [6.14, 6.612, 9.833], [6.595, 4.036, 5.162], [5.205, 8.582, 11.832], [0.008, 2.388, 6.714], [8.87, 7.668, 13.957], [5.438, 8.894, 19.438], [3.927, 4.566, 14.628], [3.815, 6.742, 10.825], [0.559, 6.25, 8.529], [9.084, 4.483, 5.761], [6.649, 6.791, 16.056], [1.488, 8.949, 7.332], [4.542, 3.742, 9.597], [8.576, 0.774, 6.181], [6.12, 1.372, 5.499], [6.996, 5.216, 7.462], [7.029, 0.372, 6.435], [2.268, 6.33, 10.679], [2.605, 8.134, 6.446], [6.599, 0.377, 8.06], [6.583, 7.89, 5.989], [1.64, 2.036, 18.417], [3.004, 9.028, 20.236], [6.487, 5.515, 23.902], [1.568, 0.267, 22.096], [4.362, 3.778, 19.799], [2.679, 9.014, 22.378], [7.933, 5.875, 16.442], [9.345, 3.765, 21.898], [8.25, 0.33, 18.183], [1.612, 5.469, 18.471], [0.185, 5.523, 20.029], [9.639, 3.754, 19.794], [4.045, 2.017, 23.867], [1.666, 9.011, 18.438], [0.093, 0.264, 23.484], [4.098, 0.268, 21.902], [9.294, 2.017, 23.858], [2.682, 2.017, 22.387], [7.929, 5.514, 22.375], [9.292, 5.52, 23.854], [6.489, 9.01, 23.903], [2.969, 2.004, 20.186], [1.236, 2.015, 23.91], [5.344, 0.261, 23.487], [4.096, 3.764, 21.903], [0.486, 3.755, 18.265], [2.991, 7.241, 18.288], [6.814, 3.762, 22.096], [4.257, 7.206, 19.805], [5.342, 7.262, 23.481], [0.377, 7.254, 18.278], [5.343, 3.763, 23.488], [7.931, 2.014, 22.38], [5.578, 6.418, 17.249], [2.965, 5.5, 20.255], [1.565, 3.765, 22.097], [5.498, 5.595, 19.796], [5.487, 1.95, 20.06], [9.343, 7.264, 21.891], [6.815, 0.263, 22.093], [1.537, 5.584, 16.467], [7.998, 7.359, 18.46], [6.963, 2.009, 18.686], [0.09, 3.765, 23.486], [7.057, 9.168, 18.297], [2.679, 5.516, 22.381], [1.235, 5.517, 23.904], [9.347, 0.268, 21.896], [8.138, 9.155, 20.197], [4.093, 7.262, 21.897], [6.488, 2.011, 23.907], [4.296, 0.258, 19.696], [8.197, 1.965, 20.283], [0.216, 1.978, 19.997], [9.628, 0.256, 19.758], [5.752, 3.626, 18.179], [3.045, 3.797, 18.306], [8.176, 5.452, 20.191], [6.75, 8.456, 16.198], [0.09, 7.264, 23.478], [0.463, 0.274, 18.104], [1.562, 7.265, 22.086], [4.045, 9.012, 23.853], [7.929, 9.013, 22.373], [7.065, 5.344, 18.389], [0.201, 9.033, 19.983], [6.813, 7.264, 22.085], [1.237, 9.011, 23.903], [9.537, 7.278, 19.808], [9.294, 9.015, 23.848], [4.044, 5.517, 23.858], [8.251, 3.633, 18.29], [1.378, 4.35, 14.331], [4.871, 0.399, 13.144], [4.175, 2.815, 16.402], [7.893, 9.246, 9.906], [0.81, 0.244, 15.588], [1.84, 2.181, 16.363], [6.107, 3.154, 14.989], [1.639, 8.784, 16.453], [10.17, 7.11, 16.001], [5.77, 0.506, 17.854], [6.05, 6.125, 14.651], [3.344, 7.046, 15.817], [5.126, 2.539, 11.458], [6.67, 0.374, 14.925], [7.76, 6.139, 12.245], [2.991, 0.266, 18.236]]}, "structure_after_r2SCAN": {"cell_angstrom": [10.5, 10.5, 29.0], "elements": "O O Si O O O O Si Si O O Si O O O Si O O Si Si Si O O Si O O O Si O O Si Si O O O O O Si Si O O O Si Si O O Si O O Si O O O O O O O O O Si O Si Si O O O O Si Si O O Si Hf O O O Hf Hf O O O Hf O Hf O Hf Hf O O Hf Hf O O O O Hf O O O O Hf Hf O Hf Hf O O O O O O O O O Hf Hf Hf Hf O O O O O Hf O O Hf O O O O Hf O O O Hf Hf O O O Hf O O O Ba O Sr O Sr O O O Sr O O Sr Sr Sr Ba O", "tags": "1000101110101100011011011111001100111011010100010001010111100101000010001122121211112122222221222112121221121122111212221221111111121222112212211111111111111111", "positions_angstrom": [[10.332, 3.137, 9.916], [0.514, 7.755, 7.888], [7.578, 5.099, 5.926], [5.448, 2.96, 7.281], [9.37, 0.898, 11.01], [6.96, 9.418, 5.709], [1.472, 7.55, 11.269], [0.084, 4.513, 10.814], [2.769, 0.448, 9.415], [1.35, 4.02, 5.342], [1.496, 6.957, 13.85], [0.034, 3.964, 6.326], [1.32, 1.065, 9.845], [5.208, 8.966, 9.374], [3.249, 5.728, 5.572], [6.077, 6.374, 8.18], [7.47, 6.648, 5.353], [10.131, 5.805, 9.823], [10.269, 1.517, 9.795], [3.808, 7.034, 6.336], [5.062, 7.698, 10.448], [5.838, 4.607, 12.456], [5.039, 7.69, 5.508], [9.25, 9.135, 13.582], [1.698, 4.86, 11.166], [6.649, 0.572, 10.636], [8.104, 9.716, 12.502], [5.493, 4.586, 14.035], [6.71, 7.757, 7.613], [0.316, 5.029, 7.518], [8.117, 10.381, 11.056], [4.119, 9.812, 12.214], [4.504, 6.445, 7.71], [2.979, 3.756, 7.413], [9.13, 10.15, 14.806], [2.875, 9.07, 12.97], [9.79, 4.472, 12.168], [4.164, 3.02, 8.238], [6.499, 9.954, 9.356], [0.294, 9.25, 12.965], [4.05, 3.232, 5.09], [2.086, 6.231, 9.034], [5.555, 2.891, 5.674], [1.512, 8.138, 12.803], [9.461, 0.794, 8.52], [3.743, 1.508, 8.646], [9.966, 0.881, 6.991], [3.509, 0.021, 10.819], [0.534, 10.145, 6.678], [2.902, 4.169, 5.822], [2.411, 9.718, 8.418], [6.165, 6.615, 9.818], [6.595, 4.036, 5.162], [5.209, 8.579, 11.816], [0.008, 2.388, 6.714], [8.915, 7.608, 13.825], [5.521, 8.963, 19.109], [3.913, 4.574, 14.447], [3.843, 6.717, 10.781], [0.559, 6.25, 8.529], [9.084, 4.483, 5.761], [6.688, 6.789, 15.876], [1.488, 8.949, 7.332], [4.551, 3.739, 9.591], [8.576, 0.774, 6.181], [6.12, 1.372, 5.499], [6.996, 5.216, 7.462], [7.029, 0.372, 6.435], [2.303, 6.3, 10.626], [2.605, 8.134, 6.446], [6.599, 0.377, 8.06], [6.583, 7.89, 5.989], [1.75, 2.006, 18.207], [3.099, 8.984, 20.012], [6.574, 5.474, 23.673], [1.656, 0.226, 21.867], [4.481, 3.746, 19.565], [2.766, 8.973, 22.149], [7.938, 5.806, 16.194], [9.432, 3.725, 21.668], [8.398, 0.257, 18.012], [1.719, 5.434, 18.296], [0.283, 5.475, 19.828], [9.73, 3.704, 19.57], [4.132, 1.976, 23.637], [1.767, 8.964, 18.225], [0.18, 0.223, 23.254], [4.186, 0.227, 21.673], [9.381, 1.976, 23.628], [2.769, 1.976, 22.158], [8.016, 5.474, 22.145], [9.379, 5.479, 23.624], [6.576, 8.969, 23.674], [3.057, 1.963, 19.979], [1.323, 1.974, 23.681], [5.431, 0.22, 23.258], [4.183, 3.723, 21.674], [0.599, 3.714, 18.059], [3.108, 7.21, 18.065], [6.902, 3.722, 21.866], [4.395, 7.18, 19.55], [5.43, 7.221, 23.251], [0.513, 7.218, 18.102], [5.43, 3.722, 23.259], [8.018, 1.973, 22.151], [5.667, 6.475, 17.127], [3.092, 5.471, 20.01], [1.653, 3.724, 21.868], [5.612, 5.56, 19.593], [5.587, 1.839, 19.7], [9.43, 7.223, 21.662], [6.902, 0.222, 21.864], [1.603, 5.553, 16.299], [8.18, 7.35, 18.16], [7.096, 1.976, 18.362], [0.178, 3.724, 23.257], [7.198, 9.129, 18.039], [2.766, 5.476, 22.151], [1.322, 5.476, 23.675], [9.434, 0.228, 21.666], [8.232, 9.072, 19.977], [4.18, 7.221, 21.667], [6.575, 1.97, 23.677], [4.321, 0.216, 19.555], [8.287, 1.942, 20.032], [0.328, 1.945, 19.785], [9.745, 0.222, 19.565], [5.871, 3.628, 17.949], [3.171, 3.736, 18.079], [8.273, 5.428, 19.939], [6.862, 8.43, 15.981], [0.178, 7.223, 23.249], [0.599, 0.24, 17.9], [1.649, 7.224, 21.857], [4.133, 8.972, 23.624], [8.016, 8.973, 22.143], [7.166, 5.304, 18.166], [0.314, 9.0, 19.78], [6.9, 7.223, 21.856], [1.324, 8.971, 23.674], [9.64, 7.251, 19.596], [9.382, 8.974, 23.619], [4.131, 5.476, 23.629], [8.375, 3.601, 18.019], [1.381, 4.178, 14.315], [4.836, 0.414, 13.101], [4.343, 2.669, 16.186], [7.913, 9.245, 9.866], [0.923, 0.207, 15.388], [1.949, 2.158, 16.135], [6.146, 3.245, 14.675], [1.709, 8.741, 16.247], [10.224, 7.056, 15.861], [6.068, 0.63, 17.178], [5.999, 6.19, 14.494], [3.386, 6.983, 15.581], [5.154, 2.573, 11.505], [6.728, 0.256, 14.845], [7.824, 6.115, 12.129], [3.149, 0.246, 17.996]]}, "run_times": ["melt and quench of 2 cells with the learned potential PET-MAD, 64 runs (160 atoms): 2,636 to 7,212 s each on 4 vCPUs (AMD EPYC, Intel Xeon).", "r²SCAN relaxation, 127 runs (160 atoms): 93 to 1,221 s each on 16 vCPUs (AMD EPYC, Intel Xeon).", "HSE06 single point, 4 runs (160 atoms): 686 to 1,504 s each on 16 vCPUs (AMD EPYC, Intel Xeon)."]}